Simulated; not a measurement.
{"formula": "Ba6Ca7", "space_group": "R-3m", "property": "magnetic ground state among collinear orders", "method": {"name": "r²SCAN", "program": "dft", "known_error": "On metals with no moment on V to Ni or in an f shell in our tests, it told rightly whether a magnet has a net moment or is an antiferromagnet in 4 of 7, gave moments to 7 of 18 that have no magnetic order, and made weak magnets' moments several times too large. Its competing phases and elements may have used one too. Put on one zero, their energies agreed within 0.13 meV per atom in nine of ten, but about one magnetic run in fifty ended in another state."}, "notes": ["The moments are spins alone, and a site's is that within a sphere whose radius is about 0.4 of its atom's shortest bond.", "A label such as Ba1 counts that element's sites, in the structure's order.", "The polarisation is averaged over about 0.1 eV."], "caution": "Some of these results are doubtful; see the notes after them.", "values": {"magnetic_order": "ferromagnetic", "kind_of_order_is_decided_in_this_method": false, "net_moment_μB_per_formula_unit": 0.85, "magnetisation_T": 0.014, "site_moments_μB": {"Ba1": [0.13, 0.04], "Ba2": [0.05, -0.05], "Ba3": [0.21, 0.03]}, "spin_polarisation_at_fermi_level_percent": 6, "list_of_orders_from_another_structure_or_filling": [{"order": "parallel spins", "energy_meV_per_magnetic_atom": -44}, {"order": "weak moments", "energy_meV_per_magnetic_atom": -20}, {"order": "parallel spins (0.1 μB on Ba)", "energy_meV_per_magnetic_atom": 0}]}, "structure": {"cell": {"a": 7.739, "c": 41.952}, "sites": [["Ba", "6c", 0, 0, 0.1678], ["Ba", "6c", 0, 0, 0.3495], ["Ba", "6c", 0, 0, 0.452], ["Ca", "3a", 0, 0, 0], ["Ca", "18h", 0.1668, 0.8332, 0.7417]], "relaxed_in": "r²SCAN", "starting_structure": "a calculated one from the Alexandria database"}, "ground_state": {"method": "r²SCAN", "program": "dft", "energy_above_hull_meV_per_atom": 0}, "notes_on_the_results": {"notes": ["By their coarse meshes of k-points, the list's energies can be several meV off.", "The runs in the list of orders had another structure, spin state or filling of the orbitals than the ground state, so their energies don't measure the coupling of its spins.", "The magnetic order is undecided, since no other order was obtained on this structure. The values are for the one that reached it. DFT often gives a metal weak moments that the real one lacks, so this one's may not be real.", "This is the lowest state found from 18 collinear starts. The list's distances and energies, per magnetic atom, are from rougher runs with fewer k-points, on the structure to which parallel spins first relaxed. The lowest of them is this state. The list leaves out further states, from −14.3 up. The atoms that count as magnetic here are 1/3 of the Ba.", "Parallel spins gain 61 meV per magnetic atom by a distortion that changes the crystal's symmetry, to which an opposed start led. No other order was obtained there, so none is compared with it.", "A distortion to a lower symmetry shifts atoms by up to 0.09 Å, which is averaged out in the structure that is given."]}}